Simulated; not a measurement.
{"formula": "AgMnIn2Se4", "space_group": "Fmm2", "property": "band gap", "method": {"name": "HSE06, without phonons or spin–orbit coupling", "program": "dft", "known_error": "In our tests HSE06 left no gap in two magnets that are measured to have one of about 1 eV or more."}, "notes": ["The calculation keeps the crystal's symmetry, so it could miss a gap that needs orbitals or charges to order, or atoms to pair.", "The remaining notes are on the crystal's structure and ground state.", "Without a U, r²SCAN+rVV10 can turn an insulating sulfide or selenide with moments into a metal, as r²SCAN did GaV₄S₈ in our tests, though most such metals had no gap in HSE06 either.", "r²SCAN+rVV10 can give a metal moments that are too large, or that the real one lacks, and can choose the wrong order."], "caution": "The crystal's structure or ground state is in some doubt; see the notes after the results.", "structure": {"cell": {"a": 8.374, "b": 9.424, "c": 11.088}, "sites": [["Ag", "4a", 0, 0, 0], ["Mn", "4a", 0, 0, 0.4922], ["In", "8b", 0.25, 0.25, 0.2484], ["Se", "8c", 0, 0.24, 0.5984], ["Se", "8d", 0.2434, 0, 0.358]], "relaxed_in": "r²SCAN+rVV10", "starting_structure": "a calculated one from the Alexandria database"}, "values": {"band_gap_eV": 0.0}, "ground_state": {"method": "r²SCAN+rVV10", "program": "dft", "energy_above_hull_meV_per_atom": 113, "band_gap_eV": 0.0, "magnetic_order": "ferromagnetic", "kind_of_order_is_decided_in_this_method": false}, "notes_on_the_results": {"notes": ["Neither spin has a gap at the Fermi level in HSE06.", "The remaining notes are on the crystal's structure and ground state.", "The crystal's relaxation began in space group I-42m with 8 atoms in the primitive cell, and didn't keep that symmetry.", "The magnetic order is undecided, since the lowest states are too close to rank with confidence."]}, "run_times": {"this_property": ["HSE06 single point with band energies, 2 runs (8 atoms, 75 k-points, bands at 10 k-points, spin-polarised): 6.0 to 8.4 min each on 16 vCPUs (AMD EPYC).", "PBEsol+U single point, 2 runs (8 atoms, 16 k-points, spin-polarised): 10 to 11 s each on 4 vCPUs (AMD EPYC).", "PBEsol+U search for the lowest filling of the orbitals (8 atoms, 16 k-points, spin-polarised, light settings): 9 s on 4 vCPUs (AMD EPYC).", "Together these used 3.9 vCPU-hours."]}}